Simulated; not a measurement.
{"formula": "La6Al3S14", "space_group": "P3", "property": "Bader charges", "method": {"name": "r²SCAN, with Bader's analysis of the density", "program": "our DFT code", "known_error": "In our tests on over 100 crystals, our DFT code's and VASP's mean charges of an element differed by 0.01 e in the median, and by about 0.3 e at most, in perchlorates, where our DFT code's match a calculation with all the electrons."}, "notes": ["Sites are numbered by element in the order of the structure's list, and are given only where an element's atoms differ by 0.05 e or more.", "A Bader charge is not an oxidation state: in a salt it's usually smaller, and in an alloy it also counts how the atoms share the space.", "Our own script averages the atoms' charges, and gives any maximum of the density on a bond between two like atoms of a non-metal or metalloid to those atoms.", "Electrons between the atoms, as in an electride, count as an atom's unless the density has a maximum there."], "caution": "The crystal's structure or ground state is in some doubt; see the notes after the results.", "values": {"mean_charges_e": {"La": 1.96, "Al": 2.34, "S": -1.34}, "charges_of_unlike_sites_e": {"S1": -1.4, "S2": -1.4, "S3": -1.37, "S4": -1.35, "S5": -1.31, "S6": -1.3}, "mean_basin_volumes_Å3": {"La": 20.7, "Al": 4.9, "S": 28.7}}, "structure": {"cell": {"a": 10.254, "c": 5.938}, "sites": [["La", "3d", 0.0347, 0.4678, 0], ["La", "3d", 0.2967, 0.1996, 0.5012], ["Al", "1a", 0, 0, 0.0799], ["Al", "1b", "1/3", "2/3", 0.5829], ["Al", "1c", "2/3", "1/3", 0.7336], ["S", "1a", 0, 0, 0.7087], ["S", "1b", "1/3", "2/3", 0.2112], ["S", "3d", 0.0805, 0.2308, 0.2253], ["S", "3d", 0.186, 0.7503, 0.7281], ["S", "3d", 0.4366, 0.2483, 0.9614], ["S", "3d", 0.5181, 0.1027, 0.5066]], "relaxed_in": "r²SCAN", "starting_structure": "a calculated one from the Alexandria database"}, "ground_state": {"method": "r²SCAN", "program": "our DFT code", "energy_above_hull_meV_per_atom": 42, "magnetic_order": "none"}, "notes_on_the_results": {"notes": ["The remaining notes are on the crystal's structure and ground state.", "The ground state's Fermi level lies about 0.3 eV below a gap of about 2.5 eV, with 1 hole between them for every 23 atoms. A functional without exact exchange, or a high symmetry, can spread out a carrier that the real crystal traps."]}, "run_times": {"this_property": ["Our DFT code, r²SCAN single point with Bader charges (23 atoms, 225 k-points): 39 s on 16 vCPUs (AMD EPYC)."]}}